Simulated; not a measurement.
{"formula": "Fe4Rh2Ir3", "space_group": "C2/m", "property": "orbital make-up of the electronic states", "method": {"name": "r²SCAN, with Löwdin's projections of the states", "program": "our DFT code", "known_error": "In our tests on 61 crystals, our DFT code and VASP agreed within 0.05 eV on a centre and 1 point on a share nine times in ten, but another choice of orbitals often changes a share by 10 to 60% of itself, and typically moves a centre by 0.1 eV, or by 0.3 for an early metal's d and 0.7 for a metal's p."}, "notes": ["Our DFT code projects the states on free atoms' orbitals, made orthogonal by Löwdin's method, and our own script averages over energy, so counts and shares are approximate.", "A shell's centre is the mean energy of the middle 80% of its filled states, over all its element's atoms, and its marks are the means around their 10% and 90% points. Its count includes its share of the bonds, so a formally empty shell has one too.", "Energies are from the Fermi level, and states are counted down to −12 eV. A shell may have gaps between its marks, so its centre is a mean and needn't be a level. Weight in a distant band can pull a mark far out, and the centre too.", "Densities of states are of both spins, and are converged to about 5%, except beside narrow peaks and in dips. Those at the Fermi level are averaged over about 0.1 eV, so beside a steep edge they take in its tail.", "The rest of the states lies in shells that aren't named, such as most elements' outer s, or in no orbital, as between the atoms. Most metals' empty p shells aren't projected on, so their neighbours' counts and shares take in part of that weight.", "These states are calculated without spin–orbit coupling, which would split Ir 5d.", "The remaining notes are on the crystal's structure and ground state.", "r²SCAN puts the magnetic metals Cr, Fe and Co too low in energy beside many of their compounds, so one that has been made can seem unstable, most of all where that element is among its competing phases.", "r²SCAN can give a metal moments that are too large, or that the real one lacks, and can choose the wrong order."], "structure": {"cell": {"a": 8.142, "b": 3.836, "c": 7.901, "beta": 103.97}, "sites": [["Fe", "4i", 0.0063, 0, 0.3346], ["Fe", "4i", 0.3368, 0, 0.1099], ["Rh", "4i", 0.3286, 0, 0.779], ["Ir", "2a", 0, 0, 0], ["Ir", "4i", 0.3359, 0, 0.4397]], "relaxed_in": "r²SCAN", "starting_structure": "a calculated one from the Alexandria database"}, "values": {"filled_shells": {"Fe 3d": {"electrons_per_atom": 6.5, "centre_eV": -3.46, "lower_mark_eV": -5.5, "upper_mark_eV": -1.0}, "Rh 4d": {"electrons_per_atom": 8.3, "centre_eV": -2.99, "lower_mark_eV": -5.6, "upper_mark_eV": -0.8}, "Ir 5d": {"electrons_per_atom": 8.0, "centre_eV": -3.4, "lower_mark_eV": -5.8, "upper_mark_eV": -0.8}}, "states_at_the_fermi_level_per_eV_per_atom": 0.61, "mean_states_per_eV_per_atom_in_ranges_from_the_fermi_level": {"−1.5 to 0 eV": 1.08, "−0.3 to 0 eV": 0.76, "0 to 0.3 eV": 0.59, "0 to 1.5 eV": 1.03}, "shares_at_the_fermi_level_percent": {"Ir 5d": 35, "Fe 3d": 31, "Rh 4d": 22, "the rest": 11}, "states_at_the_fermi_level_per_eV_per_atom_of_its_element": {"Fe 3d": 0.43, "Rh 4d": 0.61, "Ir 5d": 0.64}}, "ground_state": {"method": "r²SCAN", "program": "our DFT code", "energy_above_hull_meV_per_atom": 76, "magnetic_order": "antiferromagnetic"}, "notes_on_the_results": {"notes": ["Within 1.5 eV of the Fermi level the density of states, per eV and atom and averaged over about 0.1 eV, is highest (1.94) at the upper end of that range. Within 1.5 eV of the Fermi level it is lowest (0.58) at +0.25 eV."]}, "run_times": {"this_property": ["Our DFT code, r²SCAN single point with density of states (18 atoms, 10×10×10 k-mesh, 19×19×19 k-mesh for the density of states, spin-polarised): 5.8 min on 16 vCPUs (AMD EPYC)."]}}